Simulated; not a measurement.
{"formula": "PdPtBr6", "space_group": "P-31m", "property": "relaxed structure and formation energy", "method": {"name": "r²SCAN+rVV10", "program": "dft", "known_error": "On crystals of molecules or chains in our tests, it missed measured formation enthalpies by 0.07 eV per atom and volumes by 3% on average. Its competing phases and elements may have used any of our builds. Put on one zero, their energies agreed within 0.13 meV per atom in nine of ten, but about one magnetic run in fifty ended in another state."}, "notes": ["DFT took every step of the relaxation. No distortion of lower symmetry was looked for, except any that an order of spins or orbitals brings, so the crystal may be unstable against one.", "The values with spin–orbit coupling rest on a further run, with no atom moved and the spins started along c. All the others leave it out.", "The hull is built from a list of measured and predicted phases of these elements, in the same method. Most of those were relaxed by a learned potential and then loosely by DFT, which in a few left the potential's cell as it was.", "In our tests the cohesive energies of 22 transition metals missed by 0.4 eV per atom on average, and a compound carries its elements' errors in proportion.", "The formation energy is relative to fcc Pd (ferromagnetic in r²SCAN+rVV10, unlike the real metal; the moments lower that metal by about 10 meV per Pd atom), fcc Pt and solid Br₂.", "Our list of phases has no other structure of this formula, so none was compared.", "Its gap is called direct or indirect in the zone of the magnetic cell, which is twice as large as the crystal's primitive cell and folds its bands.", "Without a U, the gap in r²SCAN+rVV10 of a compound with moments on an open d shell can be several times too narrow.", "r²SCAN+rVV10 can choose the wrong magnetic order, or give one to a crystal that really has none."], "caution": "Some of these results are doubtful; see the notes after them.", "structure": {"cell": {"a": 6.385, "c": 6.415}, "sites": [["Pd", "1a", 0, 0, 0], ["Pt", "1b", 0, 0, 0.5], ["Br", "6k", 0.3134, 0, 0.2689]], "relaxed_in": "r²SCAN+rVV10", "before_relaxation": {"source": "a calculated one from the Alexandria database", "space_group": "C2/m", "cell": {"a": 8.249, "b": 11.292, "c": 6.581, "beta": 108.57}, "sites": [["Pd", "2a", 0, 0, 0], ["Pt", "2c", 0, 0, 0.5], ["Br", "4i", 0.2564, 0, 0.3726], ["Br", "8j", 0.126, 0.1537, 0.7818]]}}, "values": {"formation_energy_eV_per_atom": -0.311, "energy_above_hull_meV_per_atom": 37, "cohesive_energy_eV_per_atom": 2.74, "band_gap_eV": 0.92, "gap_is_direct": false, "least_direct_gap_eV": 0.94, "density_g_per_cm3": 5.73, "volume_Å3_per_atom": 28.31, "magnetic_order": "antiferromagnetic", "kind_of_order_is_decided_in_this_method": true, "net_moment_μB_per_formula_unit": 0.0, "formation_energy_with_spin_orbit_eV_per_atom": -0.308, "band_gap_with_spin_orbit_eV": 0.88, "dimensions_of_bonding": 1, "is_polar": false, "nearest_neighbours_Å": {"Pt–Br": 2.49, "Pd–Br": 2.64}, "neighbours": {"Pd": "6 Br at 2.64 Å [PdBr₆ octahedron, angles 82 to 98°]", "Pt": "6 Br at 2.49 Å [PtBr₆ octahedron]", "Br": "1 Pt at 2.49 Å and 1 Pd at 2.64 Å (Pt–Br–Pd 77°)"}, "shortest_distances_of_other_pairs_Å": {"Pd–Pt": 3.21}, "lowest_mixture_of_other_formulas": [{"formula": "PtBr4", "space_group": "Pbca", "share_of_atoms": 0.625, "formation_energy_eV_per_atom": -0.318, "structure_is_by_analogy": true}, {"formula": "PdBr2", "space_group": "P2_1/c", "share_of_atoms": 0.375, "formation_energy_eV_per_atom": -0.4, "structure_is_by_analogy": true}], "energy_above_that_mixture_meV_per_atom": 37}, "notes_on_the_results": {"notes": ["The crystal's relaxation began in space group C2/m with 8 atoms in the primitive cell, and ended within 0.03 Å of the higher symmetry of space group P-31m.", "Through its 6 Br, Pd shares faces with 2 Pt. Through its 6 Br, Pt shares faces with 2 Pd.", "The strongest bonds, judged by their lengths, form chains, and the shortest contact between those is Br–Br at 3.80 Å.", "Started from a learned potential's guess instead, DFT relaxes the crystal into another form, which isn't clearly lower."]}, "run_times": {"relaxation_and_ground_state": ["The learned potential PET-MAD, first guess at the structure, which DFT may not use (8 atoms): 14 s on 4 vCPUs (AMD EPYC).", "r²SCAN+rVV10 single point, 7 runs: from 5 s (8 atoms, 4×4×4 k-mesh, light settings) to 23 s (8 atoms, 192 k-points) on 4 vCPUs (Intel Xeon), summing to 90 s.", "r²SCAN+rVV10 single point, 9 runs (spin-polarised): from 7 s (16 atoms, 40 k-points, light settings) to 22 s (16 atoms, 32 k-points, light settings) on 16 vCPUs, summing to 1.9 min.", "r²SCAN+rVV10 relaxation, 10 runs: from 7 s (8 atoms, 36 k-points, spin-polarised, 2 steps) to 33 s (16 atoms, 42 k-points, spin-polarised, 8 steps) on 16 vCPUs, summing to 2.9 min.", "r²SCAN+rVV10 single point with band energies, 5 runs (16 atoms, spin-polarised): from 11 s (32 k-points, bands at 13 k-points) to 63 s (96 k-points, bands at 105 k-points) on 16 vCPUs (Intel Xeon), summing to 2.6 min.", "r²SCAN+rVV10+SOC single point with band energies (16 atoms, 32 k-points, bands at 13 k-points): 35 s on 16 vCPUs (Intel Xeon).", "Together these used 2.3 vCPU-hours."]}}